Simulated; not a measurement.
{"formula": "Na2ErYTe4", "space_group": "P2/m", "property": "band gap", "method": {"name": "HSE06, without phonons or spin–orbit coupling, but for the values that name the coupling", "program": "our DFT code", "known_error": "In our tests on six semiconductors with 4f electrons in the core, HSE06's gap was narrower than the measured one, mostly an edge of absorption, by 0.35 eV on average and by up to 0.6."}, "notes": ["Real 4f levels can lie within the gap, and absorb light below it.", "Coordinates of k are in the reciprocal axes of the conventional cell.", "The remaining notes are on the crystal's structure and ground state.", "Er is calculated as trivalent, with its 4f electrons held in the core, so their moment and levels are left out. Its PAW file is pslibrary's, regenerated with an added f projector that was set by agreement with VASP.", "The ground state's values with spin–orbit coupling are our DFT code's without it, plus the changes that VASP finds in r²SCAN, since our DFT code can't add it with our PAW files that hold 4f electrons in the core."], "caution": "The crystal's structure or ground state is in some doubt; see the notes after the results.", "structure": {"cell": {"a": 7.58, "b": 4.378, "c": 7.843, "beta": 108.79}, "sites": [["Na", "1a", 0, 0, 0], ["Na", "1e", 0.5, 0.5, 0], ["Er", "1f", 0, 0.5, 0.5], ["Y", "1g", 0.5, 0, 0.5], ["Te", "2m", 0.2423, 0, 0.7337], ["Te", "2n", 0.2527, 0.5, 0.2649]], "relaxed_in": "r²SCAN+rVV10", "starting_structure": "a calculated one from the Alexandria database"}, "values": {"band_gap_eV": 1.82, "gap_type": "direct", "valence_top_at": "Γ", "conduction_bottom_at": "Γ", "least_direct_gap_eV": 1.82, "band_gap_with_spin_orbit_eV": 1.51, "least_direct_gap_with_spin_orbit_eV": 1.51}, "ground_state": {"method": "r²SCAN+rVV10", "program": "our DFT code", "energy_above_hull_meV_per_atom": 0, "band_gap_eV": 1.47, "band_gap_with_spin_orbit_eV": 1.16, "magnetic_order_without_4f_moments": "none"}, "notes_on_the_results": {"notes": ["The conduction bands are as low at the zone-boundary point k = (0.5, 0.5, −0.5), to within 0.01 eV.", "The gap with spin–orbit coupling is HSE06's, less the 0.31 eV that the coupling takes from the gap in VASP's r²SCAN on this structure. That is only an estimate, and may be too wide, since VASP's band edges weren't searched for. The least direct gap with it is estimated in the same way. The coupling can't be added in our DFT code, since our PAW files with 4f electrons in the core are only scalar-relativistic.", "The remaining notes are on the crystal's structure and ground state.", "The ground state's band edges weren't searched for again with spin–orbit coupling, so its gap with that may be too wide."]}, "run_times": {"this_property": ["Our DFT code, HSE06 single point with band energies (8 atoms, 54 k-points, bands at 3 k-points): 3.1 min on 16 vCPUs (Intel Xeon)."]}}